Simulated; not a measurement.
{"film": "amorphous In–Ga–Zn oxide (In:Ga:Zn = 2:1:3)", "defect": "a doubly ionised oxygen vacancy", "series": "Oxygen vacancies in whole cells of amorphous In–Ga–Zn oxides, from film to film", "method": "Plane-wave PAW DFT in our DFT code, at the one k-point (¼, ¼, ¼) and at the film's own fixed lattice. r²SCAN found the structures, with the middle of a smooth cutoff at 330 eV in the searches and then at 540 eV. HSE06, DD-PBE0 and HISS are single points at those structures, at 510 eV. DD-PBE0 has 1/ε∞ = 0.26 of exact exchange, by the film's calculated ε∞, and HISS is a double range-separated hybrid. An even number of electrons was relaxed without spin, and then tested for a lower magnetic state in r²SCAN, but not in the hybrids. \"HSE06, relaxed\" has each structure converged again in HSE06. The search alone was at the k-point (½, ½, ½). A site is named by the metals about its O in the perfect film. A vacancy's site is the O's place that is left over when all O are matched to those by the least movement. The vacancy was relaxed at every O, and again with each near O halfway into it. Further starts came from a learned potential, which relaxed nine hard shakes at every O, and annealed the 16 lowest sites for 16 ps at up to 900 K. The neutral vacancy was relaxed at every O and about the lowest ionised forms, with metals drawn together, but had no anneal of its own, which may raise the level. A neutral form counts only if it keeps its electrons, though one that gives them to the conduction band may lie lower. A minimum or a hop wasn't kept if its atoms that move over 0.5 Å (16 or more, for a neutral form) form a chain across the cell, and so join their own images. A glass can relax for good when it's disturbed. So at low or limiting minima the defect was undone and the film relaxed, and any gain of over 0.05 eV was added back there, and at each minimum that is nearer to that film than to the first. That test can miss a gain, so a low site may still owe some of its depth to one. It can also find a gain that a form hadn't taken, which puts that form too high. A vacancy's O was put back in its own place and in other holes, 24 of them for the lowest sites. A minimum's chain across the cell was counted from the first film. But once the search had ended, up to two refused minima of charge +2 were tested further, if they lay over 0.05 eV under the lowest and had no chain as counted from a film that had relaxed for good. Each was kept if it stayed that low after more tests for a gain, and also after allowing for its change against plain vacancies in a cell four times as large. A gain that those tests found was also added back at any kept minimum that is nearer to its film than to every earlier one. The table's energies are r²SCAN single points at 540 eV on the search's structures. An O's lowest minimum may also be one that the search for hops came upon, and the low sites were searched hardest. The cell's lowest were relaxed again at 540 eV. A linear fit of ours, of the hybrids' energies to interatomic distances, then picked any further minima of charge +2 that a hybrid might put under the lowest, and up to three of those were converged too. One was passed over if it lay in another relaxed film, or if its own or a neighbour's undoing showed a gain in r²SCAN, or by that fit one of over half its depth in a hybrid. No value is the fit's. A formation energy has the Fermi level at the same method's conduction edge, with the atoms at rest, counts O from ½O₂ and H from ½H₂, and has Kumagai and Oba's correction for a charge's images, as the mean over the cell's converged structures at that charge. The level is the Fermi level at which the lowest forms that were found at the two charges tie, wherever they lie in the cell. It's counted from that edge, so one in the gap is negative. Lengths, charges and harmonic wavenumbers are r²SCAN's. In, Ga and Zn count as bonded to O within 2.65, 2.35 and 2.5 Å, and to H within 2.45, 2.2 and 2.25. A bond to O is broken or made if it passes that by 0.15 Å on both sides.", "film's_making": "The film is modelled by 7 cubic, periodic and stoichiometric cells of 162 atoms, with no surface and no hydrogen of their own. A learned potential cooled each from a melt, at 10 K/ps from 1,900 to 700 K, at no pressure. 3 more of this film's cells were dropped for beginning to crystallise. r²SCAN relaxed the cells to zero pressure, though a cube keeps a shear stress of about 1 GPa, and aged them: it put a vacancy (neutral, and +2) or a proton at each O, or a hydride beside each metal atom, relaxed, undid that and relaxed again, and kept any form that was over 0.04 eV lower with no O–O or metal–metal bond. A wider search can still find lower ones. A sputtered or ALD film isn't made so, and its structure may differ.", "known_errors": "In six cells of different compositions, r²SCAN's search for the ionised vacancy went on with more starts at every O, about 65% more hops and a longer anneal at 1,000 K, which lowered the lowest site in two, by 0.05 and 0.15 eV (2 and 10% of the long-range barrier). None of those cells was of lowered density. A minimum that is nearer to several relaxed films than to the first takes the greatest of their gains, which may be too much. At the search's own sites every method takes r²SCAN's gain, which the lowest has in about a third of the cells. Some of a site's depth in a hybrid may be a gain of the film's that r²SCAN lacks. The remaining tests were of defects at single sites in such films. Forms in five compositions were relaxed again in cells eight times as large, in r²SCAN at the lower cutoff and with no new search. Some bare vacancies then gave their electrons to the band, and fell by 0.4 to 1.5 eV (30% of r²SCAN's gap or more), so the small cell can hold forms that a film wouldn't. They were all three neutral ones whose filled level lay within 0.3 eV of the conduction edge, three of 13 from there to 0.7, and seven of nine at +1 within 0.6, but none of 13 deeper forms. With electrons kept at the defect, 39 levels moved by 0.05 eV (root mean square; 4% of that gap), and 81 formation energies by 0.06, but 20 others, in which more than five atoms move over 0.5 Å, by 0.18 (15%). At the same structures, 16 r²SCAN levels differed in VASP by 0.04 eV, and 40 formation energies by 0.07 (root mean squares; 3 and 5% of the gap). From each method's conduction edge, 29 levels lay on average 0.57 eV higher in r²SCAN than in the RPA with G₀W₀'s edge, and 0.40 higher in HSE06 (19 and 14% of G₀W₀'s gap). DD-PBE0's and HISS's differed from the RPA's by 2 and 5% of it (root mean squares), though their gaps are 17% wider.", "lab_check": "We found no measured thermodynamic level or formation energy of this defect in an amorphous film, so those and their trends with composition are unchecked. In crystalline ZnO, each method makes the vacancy deep, with no stable +1 charge, as is observed. Its filled level's depth there was 32% (1.0 eV) less than its absorption peak's energy in HSE06, which misses our bar of 0.8 eV, and 9 to 11% less in DD-PBE0 and HISS. With no bar set, 53 neutral vacancies' filled levels in amorphous InGaZnO₄ were compared with the mean optical depths of states in two sorts of transistor, which were put down to vacancies only by comparison with DFT. On average HSE06's were 17 and 31% too shallow, DD-PBE0's 36 and 13% too deep, and HISS's within 15%. HSE06's gap of amorphous InGaZnO₄ is 21% under measured ones, and DD-PBE0's and HISS's are 8 to 9% over.", "cell": {"name": "cell 1", "atoms": "In24 Ga12 Zn36 O90", "side_Å": 12.56, "film's_density_g/cm³": 6.06, "defects_per_cm³": "5e+20"}, "table_in_r²SCAN": {"columns": "the O that was taken out and its metals; after a plain relaxation, the O whose place is vacant, the furthest move of an atom in Å and the energy; and the energy of the lowest minimum that was found with the first O's place vacant. Energies are in eV, over the table's lowest.", "rows": ["72 In3Zn 72 0.9 1.09 0.93", "73 InZn3 73 0.8 2.05 2.05", "74 In2Zn2 74 1.1 1.58 1.35", "75 InZn3 75 0.5 2.40 2.01", "76 GaZn3 76 0.5 2.20 2.16", "77 InGa2Zn 77 0.7 2.78 2.78", "78 In2Zn 78 1.0 1.46 1.46", "79 InZn3 79 1.3 1.93 1.93", "80 In2Ga2 80 0.8 1.11 0.90", "81 InZn3 81 1.3 0.36 0.12", "82 GaZn3 99 2.9 0.31 none", "83 In2Zn2 83 1.1 1.96 1.80", "84 In2Zn2 84 1.1 2.65 2.65", "85 GaZn3 85 0.9 1.19 1.07", "86 In3Zn 147 2.0 0.91 none", "87 In2Zn2 87 0.9 2.41 2.19", "88 InZn3 88 0.6 1.71 1.39", "89 In3Zn 158 1.8 1.10 none", "90 Ga2Zn2 90 0.9 2.78 2.78", "91 In3Zn 91 0.9 2.23 2.20", "92 GaZn3 92 0.8 2.03 1.67", "93 InZn3 93 0.8 2.26 2.26", "94 InGaZn2 94 0.5 2.78 2.61", "95 InGaZn 147 2.1 0.91 2.94", "96 InZn3 81 2.1 0.36 1.09", "97 InZn3 97 0.9 2.79 1.39", "98 In2Ga 103 1.5 1.55 1.03", "99 InZn3 99 1.0 0.35 0.00", "100 InGaZn 100 0.9 2.90 2.90", "101 InGa2 101 1.0 2.49 1.96", "102 In4 102 0.9 2.23 1.93", "103 InGaZn 103 0.9 1.28 1.12", "104 Zn4 104 1.0 2.88 2.87", "105 In2GaZn 105 0.8 2.63 2.41", "106 In2Zn 106 0.8 1.13 0.90", "107 In4 155 2.4 1.26 none", "108 In2Zn2 108 0.9 2.11 1.96", "109 InZn3 109 1.0 2.18 1.95", "110 In2GaZn 110 0.6 1.68 1.38", "111 In2Zn2 111 1.3 1.53 1.32", "112 In2GaZn 112 1.1 2.14 1.96", "113 In3Ga 113 0.6 3.50 3.50", "114 In3Zn 145 1.9 0.84 1.50", "115 In2Zn 115 0.8 1.77 1.77", "116 In2Zn2 116 0.7 2.76 2.76", "117 In2Zn 117 0.7 1.58 1.58", "118 In2Zn2 118 1.3 1.90 1.80", "119 In2Zn2 119 0.9 1.44 1.44", "120 InGaZn2 120 0.8 1.67 0.77", "121 InGaZn2 121 1.0 1.95 1.48", "122 In3Zn 122 0.7 2.68 2.68", "123 InGa2 123 0.7 2.16 1.99", "124 In2Zn2 124 1.4 3.41 3.40", "125 InZn3 125 0.7 1.80 1.80", "126 In3Zn 126 0.7 1.81 1.43", "127 GaZn2 127 0.6 3.15 2.54", "128 InGa2Zn 154 2.2 1.93 2.68", "129 InGaZn 129 1.1 1.38 1.31", "130 InGaZn2 130 0.7 1.93 0.49", "131 InGa3 131 1.0 1.86 1.63", "132 InZn3 132 0.8 2.04 1.89", "133 InGa2Zn 146 1.4 2.01 1.81", "134 In2GaZn 134 1.1 1.47 1.21", "135 Ga2Zn 137 1.5 2.39 4.19", "136 In2GaZn 103 2.2 1.32 2.73", "137 Ga2Zn 137 1.2 1.92 1.90", "138 InGaZn 138 1.4 2.66 2.66", "139 In2Ga 139 0.9 1.40 1.10", "140 In3Zn 147 2.4 0.95 none", "141 InGaZn2 141 0.9 2.72 2.72", "142 In2GaZn 142 0.6 2.08 1.31", "143 InZn2 72 2.6 0.93 1.37", "144 InZn3 144 0.9 1.97 1.91", "145 InGaZn 145 1.4 0.84 0.78", "146 InGaZn2 146 1.0 1.61 1.38", "147 In2Zn2 147 0.9 0.91 0.75", "148 In3Zn 148 0.7 3.06 3.06", "149 InZn3 149 0.9 2.89 2.73", "150 InGaZn2 150 0.6 2.16 2.16", "151 GaZn2 151 1.8 1.97 1.97", "152 In2Zn2 152 0.8 2.01 2.01", "153 InGaZn 153 1.1 2.16 2.16", "154 InGaZn2 154 0.7 1.93 1.91", "155 In3Ga 155 0.6 1.25 1.21", "156 InGaZn2 156 0.8 2.82 2.78", "157 In2Zn2 157 1.2 2.86 2.86", "158 In2Ga 145 1.8 0.84 1.01", "159 In3Zn 159 0.6 2.19 2.19", "160 In2Zn2 160 0.5 1.09 0.87", "161 In3Zn2 161 0.4 2.80 2.76"], "after_a_plain_relaxation": {"mean_eV": 1.89, "standard_deviation_eV": 0.72, "mean_by_metals_eV": {"In2Ga": "1.26 at 3 sites", "GaZn3": "1.43 at 4 sites", "In2Zn": "1.49 at 4 sites", "In3Zn": "1.69 at 10 sites", "InGaZn": "1.73 at 7 sites", "InZn3": "1.79 at 14 sites", "In2GaZn": "1.89 at 6 sites", "In2Zn2": "2.05 at 14 sites", "InGaZn2": "2.17 at 9 sites", "InGa2Zn": "2.24 at 3 sites"}}}, "cell's_gap_eV": {"r²SCAN": 0.93, "HSE06": 2.02, "DD-PBE0": 2.81, "HISS": 2.91, "HSE06, relaxed": 2.08}, "lowest_at_charge_+2": [{"site": "O 99 (InZn3)", "its_metals_in_the_perfect_film_(and_how_many_O_each_has)": "Zn at 1.90 Å (4 O), Zn at 1.92 Å (5 O), In at 2.17 Å (6 O), Zn at 2.50 Å (5 O)", "film's_change": {"furthest_move": "Zn by 1.33 Å", "move_over_0.5_Å": "1 Zn, 4 O and 1 In", "bonds_broken": "6 In–O and 1 Zn–O", "bonds_made": "1 Ga–O and 4 Zn–O"}, "atoms_within_3.5_Å_xyz": "Zn -0.18 0.47 -1.88; O -1.12 1.58 -0.57; Zn -0.17 1.49 1.37; O 1.67 -0.09 -1.41; O 1.54 0.29 1.58; In -0.86 -2.39 -0.28; Zn 2.45 -0.77 0.21; O -0.48 -1.53 -2.15; O -1.89 0.61 1.98; O 1.38 -2.47 -0.21; O -2.62 -1.33 0.15; Zn 0.97 -1.35 2.57; In -2.98 0.81 0.09; O -0.58 -2.40 1.86; Zn 1.47 -2.03 -2.16; Zn 2.49 1.54 -1.82", "formation_energy_eV": {"r²SCAN": 1.01, "HSE06": 0.96, "DD-PBE0": 1.66, "HISS": 1.89, "HSE06, relaxed": 1.0}}, {"site": "O 99 (InZn3)", "its_metals_in_the_perfect_film_(and_how_many_O_each_has)": "Zn at 1.90 Å (4 O), Zn at 1.92 Å (5 O), In at 2.17 Å (6 O), Zn at 2.50 Å (5 O)", "film's_change": {"furthest_move": "Zn by 1.31 Å", "move_over_0.5_Å": "1 Zn, 5 O and 1 In", "bonds_broken": "5 In–O, 1 Ga–O and 1 Zn–O", "bonds_made": "4 Zn–O"}, "atoms_within_3.5_Å_xyz": "Zn -0.21 0.50 -1.86; O -1.14 1.60 -0.55; Zn -0.22 1.49 1.40; O 1.64 -0.04 -1.33; O 1.50 0.37 1.66; Zn 2.42 -0.74 0.28; In -0.88 -2.38 -0.25; O -0.49 -1.50 -2.12; O 1.37 -2.44 -0.17; O -1.98 0.56 1.95; O -2.66 -1.35 0.11; O -0.59 -2.37 1.89; Zn 0.94 -1.32 2.62; In -3.01 0.80 0.10; Zn 1.46 -1.97 -2.11; Zn 2.47 1.58 -1.76", "formation_energy_eV": {"r²SCAN": 1.04, "HSE06": 0.97, "DD-PBE0": 1.67, "HISS": 1.84, "HSE06, relaxed": 1.0}}, {"site": "O 81 (InZn3)", "its_metals_in_the_perfect_film_(and_how_many_O_each_has)": "Zn at 1.88 Å (4 O), Zn at 1.92 Å (5 O), Zn at 2.08 Å (5 O), In at 2.31 Å (7 O)", "film's_change": {"furthest_move": "Zn by 1.25 Å", "move_over_0.5_Å": "2 Zn and 3 O", "bonds_broken": "3 In–O and 1 Zn–O", "bonds_made": "1 Ga–O and 3 Zn–O"}, "atoms_within_3.5_Å_xyz": "Zn -0.31 -0.10 1.86; O 0.84 1.36 -1.37; Zn -0.42 2.12 -0.01; O -1.65 1.13 1.05; Zn -1.29 -2.02 -0.71; O -1.19 -1.79 1.30; In 1.70 -0.59 -1.78; O -0.24 -1.40 -2.22; O 1.59 -0.46 2.31; O 2.96 0.03 -0.15; Zn 2.45 -1.64 0.97; Zn 2.42 1.92 -0.32; O 1.80 -2.45 -0.68; O -3.01 -0.91 -0.63; Zn -3.00 1.10 -0.34", "formation_energy_eV": {"r²SCAN": 1.18, "HSE06": 1.2, "DD-PBE0": 1.91, "HISS": 2.21, "HSE06, relaxed": 1.23}}], "lowest_at_charge_0,_from_266_starts": [{"site": "O 81 (InZn3)", "trapped_electrons": {"of_the_highest_filled_level": "Zn with 3 O has 21% (and gains 0.56 e), Zn with 3 O has 17% (and gains 0.39 e)", "closest_of_those_metals": "Zn–Zn at 2.43 Å, against 3.00 in the perfect film"}, "film's_change": {"furthest_move": "O by 0.48 Å", "bonds_made": "1 In–O"}, "atoms_within_3.5_Å_xyz": "Zn -0.15 0.08 1.71; Zn -0.27 1.77 -0.04; O 0.94 1.34 -1.59; O -1.10 -1.69 1.33; Zn -1.27 -1.98 -0.67; In 1.70 -0.63 -1.76; O -0.24 -1.49 -2.27; O 2.94 0.01 -0.11; O 1.67 -0.50 2.43; Zn -2.77 1.28 -0.16; Zn 2.39 1.89 -0.35; O -2.89 -0.69 -0.76; Zn 2.42 -1.65 1.01; O 1.78 -2.46 -0.64; O -1.67 2.70 -1.17", "formation_energy_eV": {"r²SCAN": 2.39, "HSE06": 2.27, "DD-PBE0": 2.31, "HISS": 2.74, "HSE06, relaxed": 2.26}, "notes": ["Here, in r²SCAN, the highest filled level lies over the conduction edge or within 0.3 eV of it, so in a larger cell the band may take its electrons."]}, {"site": "O 81 (InZn3)", "trapped_electrons": {"of_the_highest_filled_level": "Zn with 3 O has 20% (and gains 0.54 e), Zn with 3 O has 17% (and gains 0.39 e)", "closest_of_those_metals": "Zn–Zn at 2.42 Å, against 3.00 in the perfect film"}, "film's_change": {"furthest_move": "Zn by 1.02 Å", "move_over_0.5_Å": "1 Zn", "bonds_broken": "1 Zn–O", "bonds_made": "1 In–O and 1 Zn–O"}, "atoms_within_3.5_Å_xyz": "Zn -0.17 0.06 1.69; Zn -0.24 1.79 0.01; O 0.96 1.35 -1.56; O -1.11 -1.69 1.32; Zn -1.27 -1.98 -0.68; In 1.70 -0.62 -1.76; O -0.24 -1.48 -2.28; O 2.96 0.02 -0.12; O 1.67 -0.48 2.42; Zn -2.73 1.27 -0.14; O -2.89 -0.69 -0.78; Zn 2.44 -1.63 1.00; O 1.77 -2.46 -0.64; Zn 2.44 1.90 -0.35; O -1.64 2.69 -1.16", "formation_energy_eV": {"r²SCAN": 2.5, "HSE06": 2.43, "DD-PBE0": 2.48, "HISS": 2.97, "HSE06, relaxed": 2.41}, "notes": ["Here, in r²SCAN, the highest filled level lies over the conduction edge or within 0.3 eV of it, so in a larger cell the band may take its electrons."]}, {"site": "O 92 (GaZn3)", "trapped_electrons": {"in_a_bond_whose_level_is_mixed_with_r²SCAN's_highest_valence_state,_or_lies_under_it": "Ga with 3 O (and gains 0.44 e), Zn with 3 O (and gains 0.46 e)", "closest_of_those_metals": "Ga–Zn at 2.55 Å, against 3.61 in the perfect film"}, "film's_change": {"furthest_move": "Zn by 1.27 Å", "move_over_0.5_Å": "3 Zn", "bonds_broken": "2 Zn–O", "bonds_made": "3 Zn–O"}, "atoms_within_3.5_Å_xyz": "Zn 0.78 0.81 -0.16; Zn -1.47 0.00 0.36; Ga 0.02 -1.46 -1.03; O 1.37 1.92 1.33; O 2.72 0.12 0.15; O -1.78 -1.81 1.15; O 1.58 -1.09 -2.07; O -2.42 1.18 -1.07; Zn 2.11 0.22 2.07; O 1.57 2.16 -1.47; O 0.50 -3.04 -0.18; O 1.11 -1.50 2.50; O -1.28 -1.73 -2.28; O -2.76 0.67 1.69; Zn 1.53 0.79 -2.83; Ga -1.30 2.43 -2.10; Zn -0.02 3.23 1.34", "formation_energy_eV": {"r²SCAN": 3.05, "HSE06": 2.93, "DD-PBE0": 2.96, "HISS": 3.37, "HSE06, relaxed": 2.92}}, {"site": "O 115 (In2Zn)", "trapped_electrons": {"of_the_highest_filled_level": "In with 3 O has 22% (and gains 0.73 e), Zn with 3 O has 15% (and gains 0.31 e)", "closest_of_those_metals": "In–Zn at 2.66 Å, against 3.05 in the perfect film"}, "film's_change": {"furthest_move": "Zn by 0.59 Å", "move_over_0.5_Å": "1 Zn and 1 O", "bonds_broken": "1 In–O and 1 Zn–O", "bonds_made": "1 In–O, 1 Ga–O and 1 Zn–O"}, "atoms_within_3.5_Å_xyz": "In -1.50 -0.26 0.97; Zn 1.07 -0.79 1.43; In -0.43 1.79 -1.55; O 0.49 0.28 -2.54; O -0.85 2.52 0.29; O -1.63 -2.07 -1.14; Zn -0.52 -1.32 -2.51; O 1.77 2.34 -0.88; O 2.95 -0.44 0.98; O 0.87 -2.77 1.33; Ga 2.99 1.24 0.13; O -2.36 0.99 2.34", "formation_energy_eV": {"r²SCAN": 2.97, "HSE06": 2.69, "DD-PBE0": 2.72, "HISS": 3.02, "HSE06, relaxed": 2.68}}], "level_(+2/0)_from_the_conduction_edge_eV": {"r²SCAN": 0.69, "HSE06": 0.65, "DD-PBE0": 0.33, "HISS": 0.45, "HSE06, relaxed": 0.63}, "methods_agree_on_its_sign": true, "notes": ["The defect was undone at 25 minima of charge +2, and gains of up to 0.50 eV were added back at 57 of all 545."], "run_times": ["rough r²SCAN relaxations of a search, in our DFT code, 118 runs (161 to 162 atoms): 9 to 71 s each on one H200.", "relaxations with a learned potential, and not DFT, 2 runs (161 atoms): 70 to 89 s each on one shared H100.", "anneals by molecular dynamics, and relaxations with a learned potential, and not DFT, 2 runs (161 atoms): 142 to 150 s each on one shared H100.", "r²SCAN single points at the search's sites, with the search for lower states, in our DFT code, 7 runs (161 atoms): 13 to 108 s each on one H200.", "r²SCAN relaxation and single point, in our DFT code, 12 runs (161 to 162 atoms): 14 to 27 s each on one H200.", "single points in HSE06, DD-PBE0, HISS, with the search for lower states, in our DFT code, 19 runs (161 to 162 atoms): 35 to 71 s each on one H200.", "HSE06 relaxation and single point, in our DFT code, 12 runs (161 to 162 atoms): 19 to 34 s each on one H200.", "single points in r²SCAN, HSE06, DD-PBE0, HISS, with the search for lower states, in our DFT code (162 atoms): 124 s on one H200.", "single points in HSE06, with the search for lower states, in our DFT code (162 atoms): 36 s on one H200.", "the whole cell's rough r²SCAN force constants, by finite differences, in our DFT code, 14 runs (161 atoms): 108 to 180 s each on one H200.", "r²SCAN saddle search and single point, in our DFT code, 7 runs (161 atoms): 13 to 21 s each on one H200.", "HSE06 saddle search and single point, in our DFT code, 7 runs (161 atoms): 24 to 36 s each on one H200.", "the molecule O₂ in each method, in our DFT code (2 atoms): 46 s on one H200.", "r²SCAN saddle search and single point, in our DFT code (161 atoms): 314 s on 8 vCPUs (Intel Xeon).", "single points in HSE06, DD-PBE0, HISS, with the search for lower states, in our DFT code (161 atoms): 41 s on one H100.", "HSE06 saddle search and single point, in our DFT code (161 atoms): 29 s on one H100.", "the whole cell's rough r²SCAN force constants, by finite differences, in our DFT code (161 atoms): 117 s on one H100."]}